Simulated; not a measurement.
{"formula": "ZrTi5Ru6", "space_group": "Immm", "property": "optical response and colour of a metal", "method": {"name": "r²SCAN", "program": "dft", "known_error": "In our tests on 21 metals, its reflectance near 633 nm missed the measured one by 4 percentage points in the median, but by 19 to 28 in copper, TiN and AuAl₂, and in an earlier test by 38 in VN."}, "notes": ["The spectrum is that of independent particles, without local fields or spin–orbit coupling. The free electrons' damping isn't calculated, but taken as 0.1 eV. The transitions between bands are smeared by 0.1 eV, and their lifetimes, which would smooth peaks and dips, are left out.", "A reflectance is a flat surface's at normal incidence, and the colour is that of its mirror reflection in daylight. They and ε are means over polarisations. The film is free-standing and has that mean ε, and the sunlight is AM1.5G. The sphere is far smaller than the wavelength, and a value for a range is a mean over photon energy.", "The lowest plasmon is taken as the first energy at which ε₁ rises through zero with an ε₂ under 2, or under 5 if that zero is sharp. The strongest peak of energy loss can lie far higher. Over 8 eV ε₁ often grazes zero, so the plasmon can be many eV wide, and another zero could have counted. Its energy hasn't been tested against measurement."], "structure": {"cell": {"a": 4.381, "b": 6.211, "c": 13.153}, "sites": [["Zr", "2a", 0, 0, 0], ["Ti", "2d", 0.5, 0, 0.5], ["Ti", "4i", 0, 0, 0.3337], ["Ti", "4j", 0.5, 0, 0.1704], ["Ru", "4h", 0, 0.2426, 0.5], ["Ru", "8l", 0, 0.2534, 0.1693]], "relaxed_in": "r²SCAN", "starting_structure": "a calculated one from the Alexandria database"}, "values": {"unscreened_plasma_energy_of_free_electrons_eV": 4.05, "least_unscreened_plasma_energy_over_polarisations_eV": 3.78, "polarisation_of_plasmon_and_onset": "along a", "lowest_plasmon_eV": 10.74, "interband_onset_eV": null, "reflectance_percent": {"450 nm": 62, "550 nm": 58, "633 nm": 58, "650 nm": 58}, "permittivity_at_633_nm": {"ε1": 20, "ε2": 36}, "interband_ε2": {"0.5 eV": 17, "0.75 eV": 21, "1 eV": 20, "1.25 eV": 18, "1.5 eV": 20, "2 eV": 36, "3 eV": 27, "5 eV": 15}, "colour_CIELAB": {"L*": 81, "a*": 1, "b*": -2, "C*": 2}, "sunlight_absorbed_by_an_opaque_piece_percent": 44, "daylight_through_a_10_nm_film_percent": 11, "width_of_hyperbolic_range_eV": 0.0, "absorption_of_a_small_sphere_in_water_um2_per_um3": {"400 to 700 nm": 6.9, "700 to 1350 nm": 3.1}, "mean_interband_ε2_from_800_to_2500_nm": 19}, "ground_state": {"method": "r²SCAN", "program": "dft", "energy_above_hull_meV_per_atom": 27, "magnetic_order": "none"}, "notes_on_the_results": {"notes": ["The free electrons' plasma energy is 4.05 eV (4.2 along a, 4.1 along b and 3.8 along c). The plasmon is given for light polarised along a, where the crystal conducts best. That polarisation's ε₁ first rises through zero at 0.80 eV, but with an ε₂ of 23 that is too damped to count as a plasmon. The lowest zero that is sharp, or has little loss, is the plasmon at 10.74 eV.", "Up to 8 eV, the mean ε₂ of the transitions between bands has a local peak of 36 at 2.6 eV. For light polarised along a, the ε₂ of the transitions between bands is already over 1 at 0.3 eV, the lowest energy that is looked at, so no onset is given. A clear window, in which it stays under 1 just above the plasmon, is looked for only where the plasmon lies under 5 eV.", "Between 0.5 and 5 eV, a small sphere of it in water absorbs with its most prominent peak at 0.84 eV, where its cross-section for each volume is 3.8 μm² per μm³ and ε is 2.2 + 22i for the polarisation that absorbs most. By 5 eV that cross-section has risen further, to 31. The sphere's plasmon needs ε₁ near −3.5 and a small ε₂.", "From 3.42 eV to 3.78 eV, ε₁ is negative for one polarisation and positive for another, and that is the widest of several such stretches. But to count as hyperbolic it has to be larger in size than ε₂ in both, and no such range is 0.05 eV wide. Within that stretch it comes nearest at 3.67 eV, where ε is 0.46 + 24i along a, 0.41 + 24i along b and −0.46 + 24i along c."]}, "run_times": {"this_property": ["r²SCAN single point with independent-particle optics (12 atoms, 320 k-points, 160-point k-mesh for the optics, 200 bands, k·p interpolation between the k-points): 4.8 min on 4 vCPUs (Intel Xeon)."]}}